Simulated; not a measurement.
{"formula": "KBePO4", "space_group": "Pna2_1", "property": "point defect", "of": {"defect": "interstitial O"}, "method": {"name": "HSE06 supercell at one k-point, with the atoms held where r²SCAN left them after a search in PBEsol, and corrected for its size", "program": "VASP 6.6.1, with our DFT code for the band gap and the permittivities, and pydefect 0.10.1 for the correction"}, "notes": ["Charges from +2 to −2 were calculated, in a supercell of 56 atoms whose images lie 9.7 Å apart. There, at one mean-value k-point, away from Γ, VASP relaxed 14 defect structures with PBEsol, and then, with r²SCAN, the best at each charge that the defect held. A relaxation stops, often at its first step in the second functional, once it is predicted to gain under 4 meV more in the first or 8 meV in the second, and that gain is counted. One that runs out of steps may have up to 50 meV left. The size correction (after Kumagai and Oba) uses a static permittivity of 6.0 to 7.0 by axis.", "Each charge's spin was chosen at a k-point that splits degenerate levels, and in PBEsol unless another came close there, so a higher one may be the true one. Only its likeliest places were calculated, so a lower one may have been missed. Only the nearest neighbours are listed, so longer bonds may be left out.", "The remaining notes are on the crystal's structure and ground state.", "The gap in r²SCAN is typically 20 to 30% too narrow, by our tests."], "caution": "Some of these results are doubtful; see the notes after them.", "structure": {"cell": {"a": 8.342, "b": 8.503, "c": 4.93}, "sites": [["K", "4a", 0.0019, 0.2133, 0], ["Be", "4a", 0.1836, 0.4113, 0.5112], ["P", "4a", 0.191, 0.5813, 0.0126], ["O", "4a", 0.009, 0.5914, 0.0126], ["O", "4a", 0.241, 0.2388, 0.6096], ["O", "4a", 0.2474, 0.043, 0.2255], ["O", "4a", 0.2486, 0.4513, 0.2085]], "relaxed_in": "r²SCAN", "starting_structure": "a measured one from the Crystallography Open Database"}, "values": {"host_band_gap_eV": 7.21, "stable_charges": [1, 0, -1, -2], "transition_levels": [{"charges": "+1/0", "above_valence_band_eV": 1.31, "below_conduction_band_eV": 5.9}, {"charges": "0/-1", "above_valence_band_eV": 3.58, "below_conduction_band_eV": 3.63}, {"charges": "-1/-2", "above_valence_band_eV": 4.39, "below_conduction_band_eV": 2.82}]}, "ground_state": {"method": "r²SCAN", "program": "our DFT code", "energy_above_hull_meV_per_atom": 0, "magnetic_order": "none"}, "notes_on_the_results": {"notes": ["VASP then ran HSE06 on four of the defect's structures and on the perfect cell, with the atoms held. Those are the states that were stable in r²SCAN or might become so, and the hybrid hasn't tested any other charge. The valence-band top is the perfect cell's highest level, moved by r²SCAN's step from its k-point to the true top, and the gap of 7.2 eV is HSE06's by our DFT code.", "As the Fermi level rises through the gap, the defect's charge goes from +1 to 0, then −1, then −2. (+1/0) lies 1.31 eV above the valence-band top and 5.90 eV below the conduction-band bottom. (0/−1) lies 3.58 eV above the valence-band top and 3.63 eV below the conduction-band bottom. (−1/−2) lies 4.39 eV above the valence-band top and 2.82 eV below the conduction-band bottom.", "Counting from the valence-band top, the study from r²SCAN's energies, in the same gap, has (+1/0) at 1.35 eV; (0/−1) at 3.37 eV; (−1/−2) at 4.42 eV.", "At a charge of −2, it has 1 P at 1.60 Å. At a charge of −1, with one unpaired electron and 69% of the atoms' spin on one O, it has 1 P at 1.71 Å, 1 O at 2.08 Å and 1 K at 2.55 Å. At a charge of 0, it has 1 O at 1.46 Å and 1 P at 1.59 Å, and one O atom has moved 0.9 Å away from it. At a charge of +1, with one unpaired electron and 72% of the atoms' spin on one O, it has 1 O at 1.35 Å.", "At a charge of +1, HSE06 leaves a force of 0.8 eV/Å, net of any in the perfect cell, on an atom, so that state might gain up to some tenths of an eV by relaxing.", "HSE06 often makes so wide a gap too narrow, by a few tenths of an eV or, in the widest, by over 2 eV, so levels may lie further from one edge or both than is given, and one just inside the true gap may be missed."], "on_the_method": {"known_error": "This sort of defect wasn't checked systematically, but donors' levels deeper than 0.1 eV were 0.3 eV from measured ones on average, and anion vacancies' 0.5 eV."}}, "run_times": {"this_property": ["Our DFT code, r²SCAN single point (28 atoms, 24 k-points): 12 s on 4 vCPUs (AMD EPYC).", "Our DFT code, HSE06 single point (28 atoms, 16 k-points): 62 s on 16 vCPUs (AMD EPYC).", "Our DFT code, r²SCAN single point with band energies (28 atoms, 54 k-points, bands at 4 k-points): 21 s on 4 vCPUs (AMD EPYC).", "Our DFT code, r²SCAN DFPT Γ-point phonons, permittivity and Born charges with their ground state (28 atoms, 24 k-points, further k-points of its own for the field's response): 67 s on 16 vCPUs (AMD EPYC).", "pydefect, finite-size charge corrections, 17 runs: 1 to 3 s each on 4 vCPUs, summing to 37 s.", "Its runs, timed or not, include those on the perfect crystal, and the semilocal search for the defect's structures."]}}